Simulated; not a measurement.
{"formula": "Mg4Au5Sn", "space_group": "P4/mmm", "property": "relaxed structure and formation energy", "method": {"name": "r²SCAN", "program": "dft", "known_error": "On alloys and other crystals with few anions or none in our tests, it missed measured formation enthalpies by 0.05 eV per atom and volumes by 1.5% on average. Its competing phases and elements may have used any of our builds. Put on one zero, their energies agreed within 0.13 meV per atom in nine of ten, but about one magnetic run in fifty ended in another state."}, "notes": ["A learned potential took the relaxation's first steps, and DFT finished it. No distortion of lower symmetry was looked for, except any that an order of spins or orbitals brings, so the crystal may be unstable against one.", "The values with spin–orbit coupling rest on a further run, with no atom moved. All the others leave it out.", "The hull is built from a list of measured and predicted phases of these elements, in the same method. Most of those were relaxed by a learned potential and then loosely by DFT, which in a few left the potential's cell as it was.", "In our tests the cohesive energies of 22 transition metals missed by 0.4 eV per atom on average, and a compound carries its elements' errors in proportion.", "The states at the Fermi level are averaged over about 0.1 eV.", "A label such as Mg1 counts that element's sites, in the structure's order.", "The formation energy is relative to hcp Mg, fcc Au and grey Sn.", "Our list of phases has no other structure of this formula, so none was compared.", "r²SCAN puts grey tin, the reference for Sn, about 0.1 eV per atom too far below white tin, the metal (against the real difference in Mehl et al., arXiv:2010.07168). So a metal's formation energy can be about 0.1 eV too high for each Sn atom, as our fit to measured intermetallics also finds, with a wide scatter. That changes its energy above the hull only where elemental Sn is a competing phase."], "structure": {"cell": {"a": 3.316, "c": 16.662}, "sites": [["Mg", "2g", 0, 0, 0.0966], ["Mg", "2g", 0, 0, 0.2896], ["Au", "1c", 0.5, 0.5, 0], ["Au", "2h", 0.5, 0.5, 0.1934], ["Au", "2h", 0.5, 0.5, 0.3815], ["Sn", "1b", 0, 0, 0.5]], "relaxed_in": "r²SCAN", "before_relaxation": {"source": "a calculated one from the Alexandria database", "space_group": "P4/mmm", "cell": {"a": 3.36, "c": 16.724}, "sites": [["Mg", "2g", 0, 0, 0.0964], ["Mg", "2g", 0, 0, 0.2897], ["Au", "1c", 0.5, 0.5, 0], ["Au", "2h", 0.5, 0.5, 0.1929], ["Au", "2h", 0.5, 0.5, 0.3822], ["Sn", "1b", 0, 0, 0.5]]}}, "values": {"formation_energy_eV_per_atom": -0.48, "energy_above_hull_meV_per_atom": 50, "cohesive_energy_eV_per_atom": 3.2, "band_gap_eV": 0.0, "states_at_fermi_level_per_eV_per_atom": 0.27, "unenhanced_sommerfeld_coefficient_mJ_per_K2_per_mol_of_atoms": 0.63, "density_g_per_cm3": 10.89, "volume_Å3_per_atom": 18.32, "magnetic_order": "none", "formation_energy_with_spin_orbit_eV_per_atom": -0.48, "band_gap_with_spin_orbit_eV": 0.0, "states_at_fermi_level_with_spin_orbit_per_eV_per_atom": 0.27, "dimensions_of_bonding": 3, "is_polar": false, "nearest_neighbours_Å": {"Mg–Au": 2.8, "Au–Sn": 3.06}, "neighbours": {"Mg1": "8 Au (4 at 2.84 and 4 at 2.85 Å) and 6 Mg (2 at 3.22 and 4 at 3.32 Å)", "Mg2": "8 Au (4 at 2.80 and 4 at 2.84 Å) and 1 Mg at 3.22 Å", "Au1": "8 Mg at 2.84 Å and 6 Au (2 at 3.22 and 4 at 3.32 Å)", "Au2": "8 Mg (4 at 2.84 and 4 at 2.85 Å) and 6 Au (1 at 3.13, 1 at 3.22 and 4 at 3.32 Å)", "Au3": "4 Mg at 2.80 Å, 4 Sn at 3.06 Å and 5 Au (1 at 3.13 and 4 at 3.32 Å)", "Sn": "8 Au at 3.06 Å and 4 Sn at 3.32 Å"}, "shortest_distances_of_other_pairs_Å": {"Mg–Sn": 3.5}, "lowest_mixture_of_other_formulas": [{"formula": "Mg2Au3", "space_group": "I4/mmm", "share_of_atoms": 0.5, "formation_energy_eV_per_atom": -0.533, "structure_is_from": "Alexandria"}, {"formula": "MgAuSn", "space_group": "F-43m", "share_of_atoms": 0.3, "formation_energy_eV_per_atom": -0.473, "structure_is_from": "the Materials Project"}, {"formula": "MgAu", "space_group": "Pm-3m", "share_of_atoms": 0.2, "formation_energy_eV_per_atom": -0.61, "structure_is_from": "the Materials Project"}], "energy_above_that_mixture_meV_per_atom": 50}, "notes_on_the_results": {"notes": ["The relaxed crystal is itself among the listed phases, one from Alexandria.", "No lower state came from starting with parallel spins."]}, "run_times": {"relaxation_and_ground_state": ["The learned potential PET-MAD, first guess at the structure, which DFT may not use (10 atoms): 17 s on 4 vCPUs (AMD EPYC).", "r²SCAN single point, 5 runs (10 atoms): from 16 s (256 k-points, light settings) to 25 s (484 k-points) on 4 vCPUs, summing to 1.7 min.", "r²SCAN relaxation, 2 runs (10 atoms): 11 s (256 k-points, 4 steps) and 13 s (484 k-points, 5 steps) on 16 vCPUs (AMD EPYC).", "r²SCAN single point with band energies (10 atoms, 288 k-points, bands at 141 k-points): 10 s on 16 vCPUs (AMD EPYC).", "r²SCAN single point with density of states (10 atoms, 98 k-points, 784-point k-mesh for the density of states): 27 s on 4 vCPUs (Intel Xeon).", "r²SCAN+SOC single point with density of states (10 atoms, 98 k-points, 784-point k-mesh for the density of states): 18 s on 16 vCPUs (AMD EPYC).", "Together these used 24 vCPU-minutes."]}}